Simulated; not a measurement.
{"material": "Fm-3m Co₂MnGa(111) on Fm-3m Pb(111)", "family": "joints between two conductors", "design": {"substrate": "Pb", "film": "Co2MnGa", "fit": 1}, "method": "One abrupt interface between two stoichiometric slabs in vacuum, at 0 K, with the film strained to the substrate. Indices are on the axes of each space group's standard setting. Each crystal was relaxed beforehand in r²SCAN+rVV10 in VASP. The learned potential PET-MAD ranked its faces and endings, and with D3 chose the arrangement, and but for magnetic metals and some other magnets set the film's thinning and inner displacements and each slab's far face, which DFT holds as they are. r²SCAN+rVV10 in our DFT code (PAW, 480 eV, dipole correction) relaxed up to 6 Å on each side of the interface, and the same atoms of each slab alone, for up to three pairs of endings. The values are those of the pair with the highest work of separation less the cost of its two cuts, which is the potential's less what the bare slabs gain in DFT.", "check_against_measurements": {"summary": "The works were compared with published values for 30 pairs. The 6 pairs of solid elements, whose values rest on estimated surface energies, were 0.27 J/m² off (root mean square), but the 24 of a metal on a carbide, nitride or boride, mostly measured as liquid drops and then raised by 28% (the median by which the solid metals' calculated surface energies exceed their liquids' measured surface tensions), were 1.3 J/m² too high on average, and their differences hardly beat predicting none (1.15 against 1.26 J/m²). The work functions of 41 faces, nearly all of elements, were 0.31 eV off, and 0.11 eV too low on average. Works between other compounds, and the distance, are unchecked. About a fifth of the library was added after this comparison: most of its magnets, ordered alloys and semimetals, every crystal of over 24 atoms, and those with Pr, Nd or a noble gas.", "properties": {"work of separation": {"bar": "missed, with an error in a change of 1.18 J/m², against a bar of 0.45 and 1.44 for predicting no change", "least_change_taken_as_resolved": "1.45 J/m²"}, "contact potential": {"bar": "missed, with an error in a change of 0.41 eV, against a bar of 0.30 and 0.82 for predicting no change", "least_change_taken_as_resolved": "0.45 eV"}}}, "warnings": ["r²SCAN often makes a magnetic metal's moments too large, as it may Co₂MnGa's.", "Nothing tests how far the two crystals would react in time, or whether this interface could be grown. Other faces, endings or oxygen contents can give very different values."], "caution": "Some of these results are doubtful; see the notes after them.", "substrate": {"formula": "Pb", "space_group": "Fm-3m", "lattice_lengths_A": [4.963, 4.963, 4.963], "face": "(111)", "cells_in_the_ending": 1, "outer_planes_before_relaxing": "Pb, Pb at 2.9 Å", "bare_work_function_eV": 3.67}, "film": {"formula": "Co2MnGa", "space_group": "Fm-3m", "lattice_lengths_A": [5.66, 5.66, 5.66], "face": "(111)", "cells_in_the_ending": 1, "outer_planes_before_relaxing": "Co, Mn at 0.8 Å, Co at 1.6 Å, Ga at 2.5 Å", "on_the_relaxed_bare_face": "each element's outermost atom lies at a depth of 0.0 Å for Co, 0.8 Å for Mn and 2.4 Å for Ga", "note": "The lattice lengths are the unstrained crystal's, and the bare levels the strained film's.", "bare_work_function_eV": 4.28}, "fit": "3 cells of Co₂MnGa(111) on 4 of Pb(111), with [11-2] along [10-1], in 42.7 Å² and 68 atoms; the film is strained by +1.2% and +1.2% in the plane and −1.4% along its normal", "values": {"work_of_separation_J_per_m2": 2.58, "shortest_distance_across_A": 2.57, "contact_potential_eV": 0.61}, "standard_errors": {}, "definitions": {"work_of_separation_J_per_m2": "The energy to part the interface into two relaxed slabs, with the film still strained.", "shortest_distance_across_A": "The shortest distance between an atom of the substrate and one of the film.", "contact_potential_eV": "The film's work function less the substrate's, on the bare faces that join."}, "search": ["the learned potential PET-MAD, with D3's dispersion, relaxed 32 placings of 2 pairs of endings, and has a work of separation of 2.82 J/m² for this one", "Co₂MnGa ends, before relaxing and in one cell of its face, in Co, Mn at 0.8 Å, Co at 1.6 Å, Ga at 2.5 Å", "the potential has no spin, and was given Ni in place of Co and Cr in place of Mn", "in the search, magnetic Co₂MnGa kept its bulk's structure throughout"], "other_endings": ["in the same DFT with Co₂MnGa ending in Ga, Co at 0.8 Å, Mn at 1.6 Å, Co at 2.5 Å, which ranks 0.95 J/m² behind: contact potential +1.00 eV and work of separation 1.64 J/m², with a bare work function of 4.67 eV for Co₂MnGa and Co–Pb nearest across (its joined cell's furthest atom, of Pb, moved 0.59 Å)"], "bonding": "shortest distance across 2.57 Å (Co–Pb, the film's atom first); contacts within 1.17 times their covalent radii and 0.7 Å of both atoms' shortest: Co–Pb 30.5 per nm² at 2.57–2.82 Å, Mn–Pb 21.1 per nm² at 2.95–3.22 Å", "magnetism": ["bulk Co₂MnGa is ferromagnetic, with 0.8 µB on Co and 3.0 µB on Mn and 4.4 µB for each formula unit, which came lowest from 10 collinear starts in VASP's r²SCAN before it was relaxed, by 36 meV for each magnetic atom; longer and non-collinear orders weren't tried, and the real crystal's may differ", "in our DFT code's spheres, which differ from VASP's, its magnetic atoms nearest the interface have 3.2 µB on Mn and 0.9 to 1.5 µB on Co, against 3.3 µB on Mn and 1.9 µB on Co at the bare face; inside the slab they have 3.0 µB on Mn and 0.9 to 1.0 µB on Co", "with spins started as in the bulk, the joined cell has 59.0 µB, and its parts 64.5"], "moments_of_the_structures_atoms_bohr_magnetons": [0.0, 0.0, 0.0, -0.0, -0.03, 0.0, 0.0, 0.0, 0.0, -0.03, 0.0, 0.0, 0.0, 0.0, -0.0, 0.0, 0.0, 0.0, 0.0, -0.03, -0.09, 1.36, 3.17, 1.19, -0.07, 0.87, 2.96, 0.95, -0.07, 0.88, 3.02, 1.02, -0.07, 1.18, 3.17, 0.97, -0.09, 1.36, 3.17, 1.18, -0.07, 0.87, 2.96, 0.94, -0.07, 0.88, 3.02, 1.02, -0.07, 1.18, 3.17, 0.94, -0.09, 1.36, 3.17, 1.18, -0.07, 0.87, 2.96, 0.95, -0.07, 0.83, 3.02, 1.03, -0.08, 1.18, 3.17, 1.49], "structure": {"cell_A": [[7.018, 0.0, 0.0], [-3.509, 6.078, 0.0], [0.0, 0.0, 40.32]], "symbols": "Pb Pb Pb Pb Pb Pb Pb Pb Pb Pb Pb Pb Pb Pb Pb Pb Pb Pb Pb Pb Ga Co Mn Co Ga Co Mn Co Ga Co Mn Co Ga Co Mn Co Ga Co Mn Co Ga Co Mn Co Ga Co Mn Co Ga Co Mn Co Ga Co Mn Co Ga Co Mn Co Ga Co Mn Co Ga Co Mn Co", "substrate_atoms": 20, "positions_from_the_learned_potential_A": [[0.01, 2.03, 7.16], [0.0, 0.0, 9.92], [1.75, 1.01, 12.84], [-0.02, 2.03, 15.74], [-2.47, 6.06, 19.81], [-1.74, 5.07, 7.16], [-1.75, 3.04, 9.92], [0.0, 4.05, 12.84], [-1.83, 5.0, 15.57], [4.79, 2.14, 19.8], [3.52, 2.03, 7.16], [3.51, 0.0, 9.92], [5.26, 1.01, 12.84], [3.47, 2.12, 15.57], [0.03, 6.06, 18.02], [1.77, 5.07, 7.16], [1.76, 3.04, 9.92], [3.51, 4.05, 12.84], [1.85, 5.03, 15.56], [1.27, 3.89, 19.81], [0.03, 2.0, 33.16], [-2.31, 6.05, 32.35], [2.37, 2.0, 31.55], [0.03, 2.0, 30.74], [-2.31, 6.05, 29.94], [2.37, 2.0, 29.13], [0.03, 2.0, 28.33], [-2.31, 6.05, 27.52], [2.37, 2.0, 26.71], [0.03, 2.0, 25.91], [-2.31, 6.05, 25.1], [2.37, 2.0, 24.3], [0.03, 2.0, 23.49], [-2.31, 6.05, 22.69], [2.37, 2.0, 21.88], [0.03, 2.0, 21.07], [3.54, 4.03, 33.16], [4.71, 2.0, 32.35], [-1.14, 4.03, 31.55], [3.54, 4.03, 30.74], [4.71, 2.0, 29.94], [-1.14, 4.03, 29.13], [3.54, 4.03, 28.33], [4.71, 2.0, 27.52], [-1.14, 4.03, 26.71], [3.54, 4.03, 25.91], [4.71, 2.0, 25.1], [-1.14, 4.03, 24.3], [3.54, 4.03, 23.49], [4.71, 2.0, 22.69], [-1.14, 4.03, 21.88], [3.54, 4.03, 21.07], [0.03, 6.05, 33.16], [1.2, 4.03, 32.35], [2.37, 6.05, 31.55], [0.03, 6.05, 30.74], [1.2, 4.03, 29.94], [2.37, 6.05, 29.13], [0.03, 6.05, 28.33], [1.2, 4.03, 27.52], [2.37, 6.05, 26.71], [0.03, 6.05, 25.91], [1.2, 4.03, 25.1], [2.37, 6.05, 24.3], [0.03, 6.05, 23.49], [1.2, 4.03, 22.69], [2.37, 6.05, 21.88], [0.03, 6.05, 21.07]], "relaxed_positions_A": [[0.01, 2.03, 7.16], [0.0, 0.0, 9.92], [1.75, 1.01, 12.84], [0.02, 1.99, 15.68], [-2.55, 6.04, 19.67], [-1.74, 5.07, 7.16], [-1.75, 3.04, 9.92], [0.0, 4.05, 12.84], [-1.87, 5.0, 15.63], [4.84, 2.21, 19.66], [3.52, 2.03, 7.16], [3.51, 0.0, 9.92], [5.26, 1.01, 12.84], [3.47, 2.15, 15.64], [0.05, 6.04, 18.0], [1.77, 5.07, 7.16], [1.76, 3.04, 9.92], [3.51, 4.05, 12.84], [1.9, 4.99, 15.61], [1.34, 3.79, 19.67], [0.04, 1.99, 33.03], [-2.3, 6.04, 32.23], [2.38, 1.99, 31.42], [0.04, 1.99, 30.62], [-2.3, 6.04, 29.81], [2.38, 1.99, 29.0], [0.04, 1.99, 28.2], [-2.3, 6.04, 27.39], [2.38, 1.99, 26.59], [0.04, 1.99, 25.77], [-2.3, 6.04, 24.94], [2.38, 1.98, 24.15], [0.04, 1.99, 23.35], [-2.31, 6.04, 22.46], [2.39, 1.96, 21.73], [0.04, 1.99, 20.96], [3.55, 4.02, 33.03], [4.72, 1.99, 32.23], [-1.13, 4.02, 31.42], [3.55, 4.02, 30.62], [4.72, 1.99, 29.81], [-1.13, 4.02, 29.0], [3.55, 4.02, 28.2], [4.72, 1.99, 27.39], [-1.13, 4.02, 26.59], [3.55, 4.02, 25.77], [4.72, 1.99, 24.94], [-1.13, 4.02, 24.15], [3.55, 4.01, 23.36], [4.72, 2.0, 22.45], [-1.11, 4.04, 21.73], [3.55, 4.01, 20.97], [0.04, 6.04, 33.03], [1.21, 4.02, 32.23], [2.38, 6.04, 31.42], [0.04, 6.04, 30.62], [1.21, 4.02, 29.81], [2.38, 6.04, 29.0], [0.04, 6.04, 28.2], [1.21, 4.02, 27.39], [2.38, 6.04, 26.59], [0.04, 6.04, 25.76], [1.21, 4.01, 24.94], [2.37, 6.04, 24.15], [0.04, 6.04, 23.29], [1.21, 4.0, 22.46], [2.35, 6.04, 21.73], [0.04, 6.04, 20.78]], "largest_force_eV_per_A": 0.058}, "notes_on_the_results": {"warnings": ["The joined cell has rearranged, moving an atom of Pb in Pb by 1.5 Å, and another search could end elsewhere."]}, "run_times": ["structure search with the learned potential PET-MAD and D3 (68 atoms): 80 s on 16 vCPUs (AMD EPYC).", "r²SCAN+rVV10 relaxation of a slab in our DFT code, 5 runs (20 to 68 atoms): 65 to 3,996 s each on 16 vCPUs (AMD EPYC, Intel Xeon).", "r²SCAN+rVV10 single point of a slab in our DFT code, 2 runs (68 atoms): 288 to 661 s each on 60 vCPUs (Intel Xeon).", "r²SCAN+rVV10 single point of a slab in our DFT code, 3 runs (20 to 48 atoms): 21 to 468 s each on 16 vCPUs (AMD EPYC)."]}